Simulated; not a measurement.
{"formula": "ZnCrP2O7", "space_group": "P-1", "property": "band gap", "method": {"name": "HSE06, without phonons or spin–orbit coupling", "program": "dft", "known_error": "In our tests on 44 magnetic insulators of 3d metals, HSE06 missed the measured gap, mostly an edge of absorption, by 0.7 eV on average, and was usually too wide."}, "notes": ["Excitations within a partly filled d shell can absorb light far below this gap.", "Coordinates of k are in the reciprocal axes of the conventional cell.", "The remaining notes are on the crystal's structure and ground state.", "r²SCAN+U can choose the wrong magnetic order, or give one to a crystal that really has none."], "structure": {"cell": {"a": 6.24, "b": 6.359, "c": 7.136, "alpha": 69.93, "beta": 75.1, "gamma": 81.16}, "sites": [["Zn", "2i", 0.0681, 0.212, 0.3058], ["Cr", "2i", 0.3265, 0.407, 0.7256], ["P", "2i", 0.1656, 0.7106, 0.2649], ["P", "2i", 0.3921, 0.8626, 0.8202], ["O", "2i", 0.0054, 0.5619, 0.2468], ["O", "2i", 0.048, 0.87, 0.3847], ["O", "2i", 0.2528, 0.718, 0.7684], ["O", "2i", 0.257, 0.8761, 0.0446], ["O", "2i", 0.3494, 0.562, 0.3565], ["O", "2i", 0.385, 0.1032, 0.6879], ["O", "2i", 0.3789, 0.2458, 0.1533]], "relaxed_in": "r²SCAN+U (U = 1 eV on Cr)", "starting_structure": "a calculated one from the Materials Project"}, "values": {"band_gap_eV": 3.61, "gap_type": "indirect", "valence_top_at": "zone-boundary point k = (0.5, 0.5, 0)", "conduction_bottom_at": "Γ", "least_direct_gap_eV": 3.7, "least_direct_gap_at": "Γ", "sizes_of_the_largest_moments_within_atomic_spheres_μB": {"Cr": 3.08}}, "ground_state": {"method": "r²SCAN+U", "program": "dft", "energy_above_hull_meV_per_atom": 40, "band_gap_eV": 2.33, "magnetic_order": "antiferromagnetic"}, "notes_on_the_results": {"notes": ["The remaining notes are on the crystal's structure and ground state.", "Another structure of this formula, one from the Materials Project in space group P-1 too but with its atoms arranged differently, lies 12 meV per atom below the crystal."]}, "run_times": {"this_property": ["HSE06 single point with band energies (22 atoms, 36 k-points, bands at 6 k-points, spin-polarised): 45 s on 16 vCPUs (AMD EPYC)."]}}